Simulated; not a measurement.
{"formula": "LaCuOSe", "space_group": "P4/nmm", "property": "the gap and the moments in a hybrid functional", "method": {"name": "a hybrid functional, starting from the crystal as relaxed in r²SCAN", "program": "dft", "settings": {"hybrid": "r2SCAN0"}, "run_in": "r²SCAN0", "as_run": ["The DFT code calculated the crystal as relaxed in r²SCAN, with no atom moved, in r²SCAN0, which has 25% exact exchange at every range, with the rest of exchange and correlation from r²SCAN."], "in_general": "Bands and any moments are made self-consistent in the hybrid from the ground state's magnetic order, with atoms held and without spin–orbit coupling. The less a crystal screens, the more exact exchange it needs. In our tests against 125 nonmagnetic solids' measured gaps, HSE06 was mostly nearer where PBE0 gave under 5 eV, which averaged 0.5 too wide. PBE0 was nearer above. Beyond 6.5 eV both fell short. The DFT code gives the levels and the moments, and our own scripts find the band edges among them."}, "notes": ["The DFT code calculated the crystal as relaxed in r²SCAN, with no atom moved, in r²SCAN0, which has 25% exact exchange at every range, with the rest of exchange and correlation from r²SCAN."], "structure": {"origin_choice": 2, "cell": {"a": 4.057, "c": 8.815}, "sites": [["La", "2c", 0.25, 0.25, 0.3596], ["Cu", "2a", 0.75, 0.25, 0], ["O", "2b", 0.75, 0.25, 0.5], ["Se", "2c", 0.25, 0.25, 0.8331]], "relaxed_in": "r²SCAN", "starting_structure": "a measured one from the Crystallography Open Database"}, "values": {"band_gap_by_r²SCAN0_in_eV": 3.68}, "notes_on_the_results": {"notes": ["Band gap (r²SCAN0): 3.68 eV, direct, at Γ. r²SCAN's own gap is 1.84 eV, and direct."]}, "run_times": {"this_calculation": ["r²SCAN0 single point with band energies (8 atoms, 64 k-points, bands at 2 k-points): 13 s on 16 vCPUs (AMD EPYC)."]}}